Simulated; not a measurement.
{"formula": "Ca2Sn", "space_group": "Fm-3m", "property": "spin–orbit splittings at the band edges", "method": {"name": "r²SCAN with spin–orbit coupling", "program": "dft", "known_error": "In our tests on 11 semiconductors with no atom heavier than tellurium, r²SCAN's split-off energies were typically 5% under the measured ones (in Carrier and Wei, arXiv:cond-mat/0403409), while its gaps are usually too narrow, and its spin splittings have had only one test against measurement (Sakano et al., arXiv:1205.3005)."}, "notes": ["The bands, and so the gap, were made self-consistent with spin–orbit coupling, with no atom moved.", "The crystal has an inversion, which with time reversal keeps every level twofold, so no band's spins are split.", "The remaining notes are on the crystal's structure and ground state.", "With spin–orbit coupling a gap in r²SCAN is usually too narrow, so it needn't be nearer the real one than the gap without."], "caution": "The crystal's structure or ground state is in some doubt; see the notes after the results.", "structure": {"cell": {"a": 7.544}, "sites": [["Ca", "8c", 0.25, 0.25, 0.25], ["Sn", "4a", 0, 0, 0]], "relaxed_in": "r²SCAN", "starting_structure": "a calculated one from the Alexandria database"}, "values": {"r²SCAN_gap_without_the_coupling_eV": 0.89, "r²SCAN_gap_with_the_coupling_eV": 0.79, "valence_top_at": "L", "conduction_bottom_at": "X", "valence_spin_splitting_meV": 0, "valence_spin_splitting_coefficient_α_eV_Å": 0, "conduction_spin_splitting_meV": 0, "conduction_spin_splitting_coefficient_α_eV_Å": 0}, "measured": ["Measured on Ca2Sn (Pnma): band gap 0.9 eV (298 K, from conductivity slope or optical absorption edge, not stated which).", "Measured on Ca2Sn (PbCl2 type, Pnma): band gap 0.9 eV."], "ground_state": {"method": "r²SCAN", "program": "dft", "energy_above_hull_meV_per_atom": 12, "magnetic_order": "none"}, "notes_on_the_results": {"notes": ["Without the coupling, neither edge is a threefold level that lies clear of the other bands, so no split-off energy is given.", "The remaining notes are on the crystal's structure and ground state.", "The crystal lies 12 meV per atom above another structure of this formula, one from the Materials Project in space group Pnma.", "At its size, the gap in r²SCAN is typically 20 to 40% too narrow, by our tests, and can be under half the real one."]}, "run_times": {"this_property": ["r²SCAN+SOC single point with band energies (3 atoms, 5×5×5 k-mesh, with a search for the band edges over many further k-points): 7 s on 4 vCPUs (AMD EPYC)."]}}